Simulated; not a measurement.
{"formula": "Mn2ZnAl", "space_group": "P4/mmm", "property": "plasma frequency and Fermi velocity", "method": {"name": "r²SCAN", "program": "Our DFT code and BoltzTraP2 26.3.1", "known_error": "In our tests on 28 metals, its plasma frequencies missed the measured ones by 13% in the median and were mostly too high, most of all in the magnets Fe and FeSn, at 1.7 and 2.6 times the measured."}, "notes": ["BoltzTraP2 interpolated the bands from 11999 irreducible k-points. The sums over the Fermi surface are at 300 K, without spin–orbit coupling. The plasma frequency is Drude's, unscreened. All electrons are taken to have one mean free path λ, which isn't calculated. Correlations that make electrons heavier are left out.", "These are the figures of the magnetic order that is given, and can change much with that order.", "The remaining notes are on the crystal's structure and ground state.", "r²SCAN can give a metal moments that are too large, or that the real one lacks, and can choose the wrong order.", "r²SCAN's large moments on Mn made several metals' volumes over 5% too large in our tests."], "caution": "The crystal's structure or ground state is in some doubt; see the notes after the results.", "structure": {"cell": {"a": 3.949, "c": 3.62}, "sites": [["Mn", "2e", 0, 0.5, 0.5], ["Zn", "1a", 0, 0, 0], ["Al", "1c", 0.5, 0.5, 0]], "relaxed_in": "r²SCAN", "starting_structure": "a calculated one from the Alexandria database"}, "values": {"plasma_frequency_eV": 2.3, "rms_fermi_velocity_1e5_m_per_s": 2.21, "resistivity_times_mean_free_path_1e-16_ohm_m2": 26.3, "lowest_plasma_frequency_eV": 1.95, "highest_plasma_frequency_eV": 2.86, "resistivity_times_mean_free_path_along_best_axis_1e-16_ohm_m2": 20.1, "resistivity_times_mean_free_path_along_worst_axis_1e-16_ohm_m2": 31.0}, "ground_state": {"method": "r²SCAN", "program": "our DFT code", "energy_above_hull_meV_per_atom": 23, "magnetic_order": "antiferromagnetic"}, "repeats": [{"of": "a sum over the Fermi surface", "report": ["Fermi surface at 300 K, on the structure that our DFT code relaxed, by BoltzTraP2 on VASP's bands in r²SCAN without spin–orbit coupling. The figures below are only a guide, and don't count as a repeat, whether they agree or not.", "The plasma frequency is 1.93 eV in the ab plane and 2.84 along c, with a root mean square of 2.27. The root-mean-square velocity is 2.20 × 10⁵ m/s. On its own k-mesh and at 300 K, this sum has 0.58 states per eV and atom at the Fermi level.", "With one mean free path for all electrons, the resistivity times that path is 31.7 × 10⁻¹⁶ Ω m² in the ab plane and 19.8 along c, with a harmonic mean of 26.4.", "Each run chooses its own uniform k-mesh, which here has 59,319 points, so part of any difference from another run may be the mesh's.", "VASP's plasma frequency is 1.93, 1.93 and 2.84 eV in its principal directions. These figures fail this tool's usual check of the slopes at some points, where the interpolated ones are about 7% too shallow."], "run_times": {"this_calculation": ["BoltzTraP2, band interpolation and Boltzmann transport, 5 runs (16 atoms, 14 bands): from 5 s (40 irreducible k-points) to 24 s (1,503 irreducible k-points) on 4 vCPUs (AMD EPYC), summing to 65 s.", "BoltzTraP2, band interpolation and Boltzmann transport (16 atoms, 14 bands, 4,200 irreducible k-points): 93 s on 32 vCPUs (AMD EPYC)."]}}], "notes_on_the_results": {"notes": ["The plasma frequency is 1.95 eV in the ab plane and 2.86 along c, with a root mean square of 2.30. On their own k-mesh, these sums have 0.58 states per eV and atom at the Fermi level.", "The resistivity times λ is 31.0 × 10⁻¹⁶ Ω m² in the ab plane and 20.1 along c, with a harmonic mean of 26.3.", "The remaining notes are on the crystal's structure and ground state.", "Against the structure on which the magnetic orders were first compared, the lowest one's relaxation strains the crystal by up to 2.6%."]}, "run_times": {"this_property": ["Our DFT code, r²SCAN single point with band energies, 42 runs (16 atoms, 10×10×10 k-mesh, spin-polarised): from 33 s to 2.6 min (both of those: bands at 525 k-points) on 16 vCPUs, summing to 47 min.", "BoltzTraP2, band interpolation and Boltzmann transport, 5 runs (16 atoms, 14 bands): from 6 s (40 irreducible k-points) to 21 s (1,503 irreducible k-points) on 4 vCPUs (AMD EPYC), summing to 50 s.", "BoltzTraP2, band interpolation and Boltzmann transport, 2 runs (16 atoms, 14 bands): 1.8 min (4,200 irreducible k-points) and 14 min (11,999 irreducible k-points) on 32 vCPUs.", "Together these used 21 vCPU-hours."]}}